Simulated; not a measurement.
{"formula": "Sr2ZrO4", "space_group": "Pbam", "property": "point defect", "of": {"defect": "interstitial O"}, "method": {"name": "HSE06 supercell at one k-point, with the atoms held where r²SCAN left them after a search in PBEsol, and corrected for its size", "program": "VASP 6.6.1, with our DFT code for the band gap and the permittivities, and pydefect 0.10.1 for the correction"}, "notes": ["Charges from +2 to −2 were calculated, in a supercell of 84 atoms whose images lie 11.8 Å apart. There, at one mean-value k-point, away from Γ, VASP relaxed 18 defect structures with PBEsol, and then, with r²SCAN, the best at each charge that the defect held. A relaxation stops, often at its first step in the second functional, once it is predicted to gain under 4 meV more in the first or 8 meV in the second, and that gain is counted. One that runs out of steps may have up to 50 meV left. The size correction (after Kumagai and Oba) uses a static permittivity of 12 to 50 by axis.", "Only its likeliest places were calculated, so a lower one may have been missed.", "The remaining notes are on the crystal's structure and ground state.", "The gap in r²SCAN is typically 20 to 30% too narrow, by our tests."], "caution": "Some of these results are doubtful; see the notes after them.", "structure": {"cell": {"a": 6.052, "b": 10.252, "c": 3.381}, "sites": [["Sr", "4g", 0.0669, 0.3204, 0], ["Zr", "2b", 0, 0, 0.5], ["O", "4g", 0.2146, 0.0458, 0], ["O", "4h", 0.1322, 0.8139, 0.5]], "relaxed_in": "r²SCAN", "starting_structure": "a calculated one from the Open Quantum Materials Database"}, "values": {"stable_charges": null, "transition_levels": null}, "ground_state": {"method": "r²SCAN", "program": "our DFT code", "energy_above_hull_meV_per_atom": 30, "magnetic_order": "none"}, "notes_on_the_results": {"notes": ["VASP then ran HSE06 on five of the defect's structures and on the perfect cell, with the atoms held. Those are the states that were stable in r²SCAN or might become so, and the hybrid hasn't tested any other charge. The valence-band top is the perfect cell's highest level, moved by r²SCAN's step from its k-point to the true top, and the gap of 5.1 eV is HSE06's by our DFT code.", "Its levels in HSE06 aren't settled, since not every run finished soundly.", "Counting from the valence-band top, the study from r²SCAN's energies, in the same gap, has (+2/+1) at 0.28 eV; (+1/0) at 1.04 eV; (0/−2) at 2.17 eV. Not all of that study's levels are settled.", "These further numbers aren't settled. By HSE06's own states, at +1, 0, −1 and −2, (+1/0) lies 0.92 eV above the valence-band top, and (0/−2) lies 2.27 eV above the valence-band top.", "The remaining notes are on the crystal's structure and ground state.", "Another structure of this formula, one built by analogy in space group P4_2/ncm, lies 15 meV per atom below the crystal."], "on_the_method": {"known_error": "This sort of defect wasn't checked systematically, but donors' levels deeper than 0.1 eV were 0.3 eV from measured ones on average, and anion vacancies' 0.5 eV."}}, "run_times": {"this_property": ["Our DFT code, r²SCAN single point (14 atoms, 48 k-points): 11 s on 4 vCPUs (AMD EPYC).", "Our DFT code, HSE06 single point with band energies (14 atoms, 30 k-points, bands at 3 k-points): 43 s on 16 vCPUs (AMD EPYC).", "Our DFT code, r²SCAN single point with band energies (14 atoms, 135 k-points, bands at 4 k-points): 17 s on 4 vCPUs (AMD EPYC).", "Our DFT code, r²SCAN DFPT Γ-point phonons, permittivity and Born charges with their ground state (14 atoms, 48 k-points, further k-points of its own for the field's response): 21 s on 16 vCPUs (AMD EPYC).", "pydefect, finite-size charge corrections, 19 runs: 2 to 4 s each on 4 vCPUs, summing to 61 s.", "Its runs, timed or not, include those on the perfect crystal, and the semilocal search for the defect's structures."]}}